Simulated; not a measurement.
{"material": "amorphous Hf₀.₈Mg₀.₂O₁.₃₁N₀.₃₃ on GaN", "family": "amorphous insulators on GaN and silicon carbide", "design": {"channel": "GaN", "host": "Hf", "guest": "Mg", "share": 0.2, "nitrogen": 0.2}, "what": "one cell of amorphous Hf₀.₈Mg₀.₂O₁.₃₁N₀.₃₃", "formula": "Hf32Mg8N14O51", "method": "Quenched from the melt with the learned potential PET-MAD, which also gave the vibrations, and relaxed with its cell in r²SCAN (our DFT code). The gap with vibrations is from one snapshot, so its difference from the gap at rest is noisy. A gap is at Γ. It passes over one filled level for every 20 anions, and up to as many empty ones that are spread over fewer than ten atoms. The optical permittivity is from r²SCAN in VASP.", "check_against_measurements": {"summary": "Barriers for holes were compared with 18 photoemission values from three groups, mostly of simple oxides on GaN. A change of insulator within one group's values was 0.63 eV off, against 1.03 eV for predicting no change, but among the metal oxides alone it was hardly better than predicting no change. Barriers for electrons failed the same check (1.6 eV off, no better than no change), and oxynitrides, the interface's own dipole and the other properties are unchecked.", "properties": {"barrier for holes": {"bar": "missed, with an error in a change of 0.63 eV, where 0.5 was allowed and predicting no change gives 1.03", "least_change_taken_as_resolved": "0.65 eV"}}, "failed": {"barrier for electrons": "an error in a change of 1.63 eV, against a bar of 0.50 and 1.60 for predicting no change"}}, "known_limit": "Against 12 measured cases on GaN and SiC, ten of this method's conduction edges were within about 0.8 eV, as often high as low. MgO's was about 3 eV too low, and that of an oxide of Al and Ti 1.5 eV too high. So a change in the barrier for electrons between insulators was no better than predicting none.", "caveats": ["By our own rule, a cell is partly crystallised if its cations' strongest Bragg peak is over half a perfect crystal's. Glassy ones have 0.15 to 0.4 of it, and some lie between.", "The hybrid's gaps of these glasses can miss those of real films by about 2 eV either way. Silica's is 9.9 eV against a measured 8.9 (Afanas'ev and Stesmans, 2000), and MgO's barriers on GaN are 2.3 eV for holes and 0.1 for electrons, against a measured 1.2 and 2.8 (Supardan and colleagues, 2019)."], "quench_ps": 13.8, "partly_crystallised": false, "density_g_cm3": 8.683, "optical_permittivity_zz": 4.738, "gap_ev": {"r2scan": 3.51, "hse06": 4.366, "dielectric_dependent_pbe0": 4.794, "dielectric_dependent_pbe0_with_vibrations": 4.714}, "cations": {"Hf": {"anions_around": 6.125, "median_bond_angstrom": 2.123}, "Mg": {"anions_around": 4.875, "median_bond_angstrom": 2.075}}, "largest_force_left_ev_angstrom": 0.048, "structure_from_learned_potential": {"lattice_angstrom": [[10.969, 0.0, 0.0], [0.0, 10.969, 0.0], [0.0, 0.0, 10.969]], "sites_fractional": [["O", 0.4681, 0.1037, 0.1385], ["Hf", 0.4507, 0.965, 0.7361], ["Hf", 0.0295, 0.1306, 0.6209], ["Mg", 0.6776, 0.3889, 0.6818], ["Hf", 0.3929, 0.2581, 0.6025], ["O", 0.5793, 0.5915, 0.0366], ["N", 0.8176, 0.719, 0.9158], ["Hf", 0.9391, 0.6041, 0.2645], ["O", 0.4469, 0.8201, 0.6136], ["O", 0.922, 0.7701, 0.1591], ["Hf", 0.1274, 0.6121, 0.5021], ["O", 0.259, 0.2813, 0.7363], ["O", 0.4407, 0.3545, 0.9762], ["Hf", 0.5706, 0.0119, 0.0104], ["O", 0.1148, 0.0736, 0.791], ["O", 0.8492, 0.0248, 0.8689], ["O", 0.1363, 0.0455, 0.3071], ["O", 0.3637, 0.3801, 0.48], ["O", 0.7405, 0.3491, 0.4875], ["Hf", 0.9943, 0.6504, 0.9941], ["N", 0.4578, 0.8606, 0.0547], ["O", 0.5503, 0.187, 0.4794], ["Hf", 0.4266, 0.548, 0.4238], ["O", 0.2815, 0.5293, 0.8057], ["O", 0.9366, 0.959, 0.3659], ["N", 0.4268, 0.6819, 0.2893], ["O", 0.8678, 0.0215, 0.6014], ["Mg", 0.5909, 0.7521, 0.9345], ["O", 0.7159, 0.3889, 0.8634], ["O", 0.4193, 0.1157, 0.8534], ["O", 0.2791, 0.6678, 0.007], ["Hf", 0.767, 0.9247, 0.2798], ["Hf", 0.0135, 0.3693, 0.1033], ["Hf", 0.5988, 0.8175, 0.5056], ["N", 0.302, 0.8691, 0.8079], ["O", 0.1851, 0.1976, 0.5102], ["O", 0.2344, 0.0481, 0.0293], ["O", 0.8724, 0.3108, 0.228], ["Hf", 0.2501, 0.6292, 0.1982], ["O", 0.6357, 0.9839, 0.5991], ["Hf", 0.4544, 0.3347, 0.1626], ["Mg", 0.537, 0.2659, 0.8636], ["O", 0.9328, 0.8362, 0.7165], ["N", 0.9378, 0.2147, 0.4773], ["N", 0.6002, 0.9223, 0.8429], ["O", 0.7163, 0.9284, 0.094], ["Hf", 0.2417, 0.0328, 0.4696], ["Hf", 0.405, 0.539, 0.9553], ["O", 0.9893, 0.4882, 0.4067], ["Mg", 0.5906, 0.6095, 0.2161], ["Hf", 0.7388, 0.149, 0.5231], ["Hf", 0.0646, 0.88, 0.2418], ["N", 0.0564, 0.7399, 0.3711], ["O", 0.9312, 0.2631, 0.9883], ["Hf", 0.9561, 0.1523, 0.2981], ["Hf", 0.2382, 0.1658, 0.8898], ["O", 0.656, 0.1673, 0.9527], ["Hf", 0.8063, 0.2246, 0.8717], ["O", 0.987, 0.2905, 0.7176], ["O", 0.3718, 0.0114, 0.3388], ["Hf", 0.7215, 0.3804, 0.309], ["Mg", 0.2749, 0.1025, 0.196], ["O", 0.8771, 0.5147, 0.0765], ["N", 0.0639, 0.8315, 0.9493], ["O", 0.2303, 0.5282, 0.3583], ["Hf", 0.1152, 0.881, 0.7638], ["Hf", 0.8674, 0.6587, 0.7382], ["O", 0.48, 0.6543, 0.8281], ["N", 0.1086, 0.9555, 0.5727], ["Hf", 0.7546, 0.9261, 0.7341], ["O", 0.3392, 0.2535, 0.2671], ["O", 0.0061, 0.5549, 0.8365], ["Hf", 0.2735, 0.857, 0.0027], ["Hf", 0.9315, 0.3884, 0.5536], ["Mg", 0.7629, 0.6149, 0.4863], ["Hf", 0.138, 0.4174, 0.7857], ["Hf", 0.3376, 0.6963, 0.7157], ["Hf", 0.9544, 0.8485, 0.5154], ["O", 0.3149, 0.6224, 0.5505], ["O", 0.0947, 0.2693, 0.2347], ["N", 0.5855, 0.9087, 0.3341], ["O", 0.1002, 0.4604, 0.6072], ["Hf", 0.8888, 0.9049, 0.0017], ["O", 0.7194, 0.7559, 0.6603], ["N", 0.2358, 0.8286, 0.1902], ["Hf", 0.5484, 0.1082, 0.3149], ["N", 0.7465, 0.0987, 0.335], ["N", 0.7601, 0.564, 0.3003], ["O", 0.5356, 0.4523, 0.2938], ["O", 0.9435, 0.0097, 0.1462], ["Hf", 0.4247, 0.8556, 0.2384], ["O", 0.3713, 0.0693, 0.6013], ["O", 0.1515, 0.7203, 0.6726], ["O", 0.5128, 0.3376, 0.7037], ["O", 0.7435, 0.2146, 0.6953], ["Mg", 0.2151, 0.338, 0.3684], ["O", 0.9429, 0.6662, 0.5619], ["O", 0.1568, 0.325, 0.9533], ["Mg", 0.7344, 0.5256, 0.9747], ["O", 0.806, 0.5055, 0.6432], ["O", 0.6146, 0.2603, 0.2147], ["O", 0.3551, 0.4915, 0.1347], ["O", 0.5796, 0.6304, 0.4945], ["O", 0.7793, 0.8029, 0.4332], ["N", 0.0828, 0.5553, 0.1408]]}, "structure_after_r2scan": {"lattice_angstrom": [[10.928, -0.104, 0.064], [-0.104, 10.924, 0.054], [0.064, 0.054, 11.084]], "sites_fractional": [["O", 0.475, 0.0743, 0.1459], ["Hf", 0.4543, 0.9682, 0.7339], ["Hf", 0.0327, 0.1336, 0.6227], ["Mg", 0.6725, 0.3895, 0.6796], ["Hf", 0.3864, 0.259, 0.6036], ["O", 0.5729, 0.58, 0.0359], ["N", 0.8158, 0.7153, 0.9169], ["Hf", 0.9369, 0.6083, 0.2648], ["O", 0.4487, 0.8193, 0.6156], ["O", 0.9217, 0.7763, 0.1633], ["Hf", 0.1283, 0.6139, 0.5033], ["O", 0.2486, 0.283, 0.7322], ["O", 0.431, 0.3473, 0.9762], ["Hf", 0.5831, 0.005, 0.012], ["O", 0.1152, 0.0736, 0.7931], ["O", 0.8491, 0.0283, 0.8715], ["O", 0.1418, 0.0478, 0.308], ["O", 0.366, 0.3767, 0.4749], ["O", 0.7416, 0.3506, 0.4853], ["Hf", 0.989, 0.6526, 0.9929], ["N", 0.4636, 0.8495, 0.0492], ["O", 0.5536, 0.1868, 0.4764], ["Hf", 0.4258, 0.549, 0.4223], ["O", 0.2747, 0.5289, 0.8072], ["O", 0.9397, 0.9613, 0.3667], ["N", 0.4269, 0.6799, 0.2845], ["O", 0.8698, 0.0237, 0.6042], ["Mg", 0.5878, 0.7452, 0.9315], ["O", 0.7095, 0.3896, 0.86], ["O", 0.4146, 0.121, 0.839], ["O", 0.275, 0.6653, 0.0086], ["Hf", 0.771, 0.9229, 0.2832], ["Hf", 0.011, 0.3718, 0.1057], ["Hf", 0.6015, 0.8171, 0.5095], ["N", 0.3051, 0.8669, 0.8071], ["O", 0.1885, 0.1986, 0.5084], ["O", 0.2427, 0.0483, 0.0259], ["O", 0.8733, 0.3149, 0.2337], ["Hf", 0.2501, 0.6289, 0.1988], ["O", 0.6365, 0.9843, 0.6037], ["Hf", 0.4544, 0.3396, 0.1611], ["Mg", 0.5348, 0.2681, 0.8615], ["O", 0.9348, 0.8366, 0.7194], ["N", 0.9399, 0.2171, 0.4799], ["N", 0.6005, 0.9211, 0.843], ["O", 0.7241, 0.9276, 0.0981], ["Hf", 0.2439, 0.0333, 0.4694], ["Hf", 0.3959, 0.5345, 0.9539], ["O", 0.9837, 0.4966, 0.4108], ["Mg", 0.5911, 0.6093, 0.2123], ["Hf", 0.7388, 0.1497, 0.5244], ["Hf", 0.0702, 0.8834, 0.2427], ["N", 0.0613, 0.7455, 0.3735], ["O", 0.9185, 0.2738, 0.9904], ["Hf", 0.9582, 0.1555, 0.3025], ["Hf", 0.2381, 0.1694, 0.8897], ["O", 0.6517, 0.1668, 0.9484], ["Hf", 0.8051, 0.2293, 0.8672], ["O", 0.9775, 0.2898, 0.7221], ["O", 0.3757, 0.0033, 0.3439], ["Hf", 0.718, 0.3791, 0.3087], ["Mg", 0.2849, 0.09, 0.1943], ["O", 0.8721, 0.5164, 0.0794], ["N", 0.0647, 0.8331, 0.9488], ["O", 0.2292, 0.5275, 0.3587], ["Hf", 0.1181, 0.8818, 0.7631], ["Hf", 0.8648, 0.6585, 0.7389], ["O", 0.477, 0.6488, 0.8279], ["N", 0.1088, 0.9594, 0.5751], ["Hf", 0.7569, 0.9267, 0.7369], ["O", 0.3447, 0.2449, 0.2618], ["O", 0.003, 0.5566, 0.838], ["Hf", 0.2803, 0.855, 0.9996], ["Hf", 0.9285, 0.3909, 0.5535], ["Mg", 0.7625, 0.6135, 0.4863], ["Hf", 0.1291, 0.417, 0.7866], ["Hf", 0.3378, 0.6946, 0.7143], ["Hf", 0.9569, 0.8503, 0.5165], ["O", 0.316, 0.6196, 0.5506], ["O", 0.0957, 0.2747, 0.2355], ["N", 0.5904, 0.9046, 0.3372], ["O", 0.0968, 0.4612, 0.6086], ["Hf", 0.898, 0.9151, 0.006], ["O", 0.7202, 0.757, 0.6622], ["N", 0.2413, 0.8324, 0.1876], ["Hf", 0.5526, 0.1059, 0.3161], ["N", 0.7509, 0.0995, 0.3357], ["N", 0.7572, 0.5636, 0.2998], ["O", 0.5336, 0.4522, 0.2918], ["O", 0.9529, 0.0172, 0.146], ["Hf", 0.4313, 0.8557, 0.2343], ["O", 0.3726, 0.0699, 0.5979], ["O", 0.1542, 0.7238, 0.6688], ["O", 0.5056, 0.3418, 0.7021], ["O", 0.7371, 0.2166, 0.6928], ["Mg", 0.22, 0.334, 0.3634], ["O", 0.9458, 0.6686, 0.5662], ["O", 0.1511, 0.3255, 0.9517], ["Mg", 0.7319, 0.5233, 0.9747], ["O", 0.803, 0.5068, 0.642], ["O", 0.6126, 0.259, 0.2101], ["O", 0.3477, 0.4878, 0.1349], ["O", 0.5785, 0.6305, 0.4941], ["O", 0.7825, 0.8012, 0.436], ["N", 0.0777, 0.5584, 0.1427]]}, "run_times": ["r²SCAN and HSE06 on the channel's crystal in our DFT code (4 atoms): 11 s on 16 vCPUs (Intel Xeon).", "melt, quench and vibrations of the glass with PET-MAD, 6 runs (105 atoms): 2,338 to 2,415 s each on 4 vCPUs (AMD EPYC).", "r²SCAN relaxation of the glass in our DFT code, 6 runs (105 atoms): 287 to 803 s each on 16 vCPUs (Intel Xeon).", "levels of the glass in our DFT code, once with HSE06 and twice with dielectric-dependent PBE0, 6 runs (105 atoms): 894 to 1,557 s each on 16 vCPUs (Intel Xeon).", "melt and quench of the insulator on the channel with PET-MAD, 10 runs (292 atoms): 609 to 1,694 s each on 16 vCPUs (AMD EPYC, Intel Xeon).", "r²SCAN relaxation of the stack in our DFT code, 10 runs (382 atoms): 491 to 1,454 s each on 16 vCPUs (Intel Xeon)."]}